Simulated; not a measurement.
{"formula": "Tl3AsSe3", "space_group": "R3m", "property": "relaxed structure and ground state", "method": {"name": "SCAN", "program": "VASP 6.6.1", "in_general": "The crystal is relaxed with density functional theory in VASP, a plane-wave PAW code, using SCAN, a meta-GGA functional, with spin. DFT starts from a learned potential's guess (PET-MAD or PET-OMat) where that lies near the starting structure, and from the starting structure too where the guess goes far. A few collinear magnetic orders are tried wherever a moment survives, and the relaxation keeps the starting symmetry unless such an order lowers it. All this is at 0 K, for perfectly ordered crystals, without zero-point energy, spin–orbit coupling, a Hubbard U or long-range dispersion forces. VASP gives the energies, forces and stresses, and our own optimiser moves the atoms and the cell, with the stress corrected for the finite cutoff.", "caveats": ["Spin–orbit coupling, which is left out, may narrow or close this gap. In our tests on 202 insulators with thallium, pooled over methods from PBE and r²SCAN to hybrids and G₀W₀, it took 0.15 eV off the gap in the median, and up to 1.0."]}, "structure": {"cell": {"a": 10.018, "c": 7.198}, "sites": [["Tl", "9b", 0.131, 0.869, 0], ["As", "3a", 0, 0, 0.5824], ["Se", "9b", 0.1245, 0.8755, 0.4371]], "relaxed_in": "SCAN", "starting_structure": "a calculated one from the Materials Project", "before_relaxation": {"space_group": "R3m", "cell": {"a": 10.11, "c": 7.133}, "sites": [["Tl", "9b", 0.1321, 0.8679, 0], ["As", "3a", 0, 0, 0.5914], ["Se", "9b", 0.1235, 0.8765, 0.4455]]}}, "values": {"volume_Å3_per_atom": 29.79, "density_g_per_cm3": 7.37, "formation_energy_eV_per_atom": -0.337, "band_gap_eV": 0.98, "least_direct_gap_eV": 0.98, "magnetic_order": "none"}, "notes_on_the_results": {"notes": ["Relaxed Tl₃AsSe₃: space group R3m, 7 atoms in the primitive cell, 29.79 Å³ per atom, 7.37 g/cm³", "Neighbours: Tl has 5 Se (1 at 3.15, 2 at 3.16 and 2 at 3.58 Å) [1 more Se at 4.05 Å]. As has 3 Se at 2.40 Å [AsSe₃ trigonal pyramid]. Se has 1 As at 2.40 Å and 5 Tl (1 at 3.15, 2 at 3.16 and 2 at 3.58 Å). The shortest Tl–As distance is 3.77 Å and Tl–Tl 3.91 Å.", "Formation energy: −0.337 eV per atom, from hcp Tl (space group P6_3/mmc), grey As (space group R-3m) and trigonal Se (space group P3_121).", "Magnetism: no moments survive from a start with parallel spins.", "Band gap (SCAN): 0.98 eV, direct, at the zone-boundary point k = (0, 1, 0.5). Spin–orbit coupling, which is left out, may narrow or close this gap. In our tests on 202 insulators with thallium, pooled over methods from PBE and r²SCAN to hybrids and G₀W₀, it took 0.15 eV off the gap in the median, and up to 1.0. Here k is in the reciprocal axes of the conventional cell."]}, "run_times": {"this_calculation": ["VASP, SCAN single point (7 atoms, 3×3×3 k-mesh, spin-polarised, light settings): 2.0 min on 4 vCPUs (AMD EPYC).", "The learned potential PET-OMat, finite-difference Hessian to precondition DFT's relaxation, 2 runs (7 atoms): 10 to 11 s each on 4 vCPUs (AMD EPYC).", "VASP, SCAN relaxation (7 atoms, 3×3×3 k-mesh, 4 steps): 5.3 min on 4 vCPUs (AMD EPYC).", "VASP, SCAN relaxation (7 atoms, 5×5×5 k-mesh, 5 steps): 9.4 min on 16 vCPUs (AMD EPYC).", "VASP, SCAN single point with band energies (7 atoms, 54 k-points, bands at 53 k-points): 6.1 min on 4 vCPUs (AMD EPYC).", "Together these used 3.4 vCPU-hours."]}}